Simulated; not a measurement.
{"formula": "Na2BiUO6", "space_group": "P2_1/c", "property": "vacancy", "of": {"defect": "U vacancy", "charge": 0}, "method": {"name": "r²SCAN supercell, relaxed in a fixed cell", "program": "dft", "known_error": "In 25 pure metals the vacancy's energy was 0.3 eV from the measured one on average and up to 1.1 eV off; no alloy or metallic compound was checked, and of magnetic compounds only two oxides, whose O vacancies were 0.3 and 0.9 eV too high."}, "notes": ["The values leave out spin–orbit coupling."], "caution": "The crystal's structure or ground state is in some doubt; see the notes after the results.", "structure": {"cell": {"a": 5.742, "b": 5.894, "c": 10.011, "beta": 124.68}, "sites": [["Na", "4e", 0.2376, 0.0423, 0.7475], ["Bi", "2a", 0, 0, 0], ["U", "2d", 0.5, 0, 0.5], ["O", "4e", 0.1519, 0.189, 0.4471], ["O", "4e", 0.2549, 0.7112, 0.4422], ["O", "4e", 0.3654, 0.0408, 0.2595]], "relaxed_in": "r²SCAN", "starting_structure": "a calculated one from the Alexandria database"}, "values": {"formation_energy_with_its_atom_put_in_its_element_eV": null, "element_as": null, "change_of_net_moment_muB": null}, "ground_state": {"method": "r²SCAN", "program": "dft", "energy_above_hull_meV_per_atom": 60, "magnetic_order": "none"}, "notes_on_the_results": {"notes": ["Its energy isn't settled. The crystal itself has a lower form, into which the defect lets it relax. With the atom put back, the supercell of 80 atoms relaxes to 31 meV per atom under the crystal, or 2.51 eV in all. There O has moved furthest, by 0.37 Å, and to within 0.1 Å the space group is P-1. In a supercell of 80 atoms that repeats every 11.5 Å, the calculation gave 16.91 eV for the vacancy, against α-U (space group Cmcm). The vacancy is set against the supercell relaxed without it, which lies 2.51 eV under the undistorted crystal. The cell's net moment changed by 1.65 μB. A lone vacancy's energy in this crystal may be very different, so nothing here counts as a value. A learned potential (PET-OMat) finds the crystal itself ready to distort, as DFT does, so DFT started from the undistorted crystal. Other minima weren't looked for, and one may be lower.", "The remaining notes are on the crystal's structure and ground state.", "By the formula's charges, its Bi has a partly filled s shell, so in the real crystal those ions may split into two valences and open a gap. In our tests BaBiO₃, SrBiO₃ and BiO₂ were metals with one Bi site, but had gaps in lower forms with two."]}, "run_times": {"this_property": ["The learned potential PET-OMat, relaxations of a supercell with a vacancy (79 atoms, 1 defect position): 58 s on 16 vCPUs (AMD EPYC).", "r²SCAN relaxation in a fixed cell, 3 runs (16 k-points): from 95 s (80 atoms, 17 steps) to 2.4 min (79 atoms, spin-polarised, 4 steps) on 16 vCPUs, summing to 5.6 min.", "r²SCAN single point, 7 runs: from 21 s (20 atoms, 500 k-points) to 5.6 min (79 atoms, 5×5×5 k-mesh, spin-polarised) on 16 vCPUs (AMD EPYC), summing to 14 min.", "r²SCAN single point (20 atoms, 64 k-points): 18 s on 4 vCPUs (AMD EPYC).", "Together these used 5.6 vCPU-hours.", "Its runs, timed or not, include those on the perfect crystal, but not any shared ones behind its element's energy."]}}